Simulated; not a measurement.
{"formula": "Zn(OH)2", "space_group": "P2_12_12_1", "property": "effective masses", "method": {"name": "r²SCAN without spin–orbit coupling or phonons, as the bare bands' conductivity masses, averaged over each edge's carriers at 300 K", "program": "The DFT code and BoltzTraP2 26.3.1", "known_error": "We have no test on bands as narrow as its holes', whose masses depend strongly on the functional, and whose real carriers often hop as small polarons, while in our tests the electrons' masses of 12 semiconductors were 8% off HSE06's."}, "notes": ["A carrier's mass is the harmonic mean over directions.", "The distance to the next band is the least at one k-point, among the states within 0.1 eV of the edge.", "The remaining notes are on the crystal's structure and ground state.", "The gap in r²SCAN is typically 20 to 30% too narrow, by our tests."], "structure": {"cell": {"a": 4.921, "b": 5.236, "c": 8.063}, "sites": [["Zn", "4a", 0.0617, 0.1561, 0.1268], ["O", "4a", 0.1349, 0.6107, 0.5821], ["O", "4a", 0.1872, 0.836, 0.2201], ["H", "4a", 0.143, 0.1376, 0.7827], ["H", "4a", 0.1953, 0.4366, 0.6086]], "relaxed_in": "r²SCAN", "starting_structure": "a calculated one from the Materials Project"}, "values": {"electron_mass_mₑ": 0.44, "electron_masses_by_direction_mₑ": {"along c": 0.42, "along b": 0.43, "along a": 0.45}, "electron_density_of_states_mass_mₑ": 0.43, "effective_density_of_conduction_states_at_300_K_per_cm3": 7.1e+18, "conduction_bottom_at": "Γ", "distance_to_the_next_conduction_band_eV": 2.84, "hole_mass_mₑ": 5.4, "hole_masses_by_direction_mₑ": {"along c": 3.9, "along b": 6.7, "along a": 6.8}, "hole_density_of_states_mass_mₑ": 5.0, "effective_density_of_valence_states_at_300_K_per_cm3": 2.8e+20, "valence_top_at": "Γ", "distance_to_the_next_valence_band_eV": 0.03}, "ground_state": {"method": "r²SCAN", "program": "dft", "energy_above_hull_meV_per_atom": 1, "magnetic_order": "none"}, "run_times": {"this_property": ["r²SCAN single point with band energies, 5 runs (20 atoms, 48 k-points): from 9 s (bands at 60 k-points) to 17 s (bands at 320 k-points) on 16 vCPUs (AMD EPYC), summing to 69 s.", "r²SCAN single point with band energies (20 atoms, 48 k-points, bands at 27 k-points): 18 s on 4 vCPUs (AMD EPYC).", "BoltzTraP2, band interpolation and Boltzmann transport (20 atoms, 7 bands, 455 irreducible k-points): 19 s on 4 vCPUs (AMD EPYC).", "Together these used 21 vCPU-minutes."]}}